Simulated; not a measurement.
{"fragment": "CO2", "formula": "CO2", "face": "Mo(111)", "about": "Part of a network of reactions for the thermal atomic layer deposition of Mo on itself. The slab was cut from the crystal at rev-vdW-DF2's lattice (a = 3.149 Å), and is 9.7 Å thick, with its lowest 50% of atoms held. In rev-vdW-DF2 its surface energy is 8% above that of the lowest face that was tried, (110). In rev-vdW-DF2's tests of this slab with Cl, CO and an adatom, a finer k-mesh than the energies' moved an energy of adsorption by up to 0.03 eV (1.5%), a wider cell (where the site was the same) by 0.010 eV (0.6%), and more held layers by 0.06 eV (3.7%), where the percentages are of those energies' mean size.", "method": "Plane-wave PAW DFT. rev-vdW-DF2 made the structures and vibrations, from starts that learned potentials proposed, and r²SCAN+rVV10, optB88-vdW and RPBE are single points on those structures. optB88-vdW is close kin to rev-vdW-DF2, so their agreement shows little, and RPBE has no dispersion, so it binds large fragments too weakly. A star marks what is adsorbed. Each fragment is alone in its cell on a clean face, where a film that grows is crowded and rough. Energies are electronic, with no zero-point energy unless they say so. The slab is Mo84, with its lowest 42 atoms held, in a cell of 1.20 nm² by 25 Å, with a dipole correction. Its k-mesh is 2×2 shifted for structures and 3×3 shifted for energies, which are extrapolated from a Gaussian smearing of 0.2 eV. Each energy had a search for lower electronic states. rev-vdW-DF2's also tested for a magnet, and the other methods have spin only where it found one. Free molecules and solids were relaxed in rev-vdW-DF2 too, in cells and meshes of their own, and each method has one cutoff for them and the slab. Atoms count as bonded within 1.22 times the sum of their covalent radii plus 0.1 Å, and hollows of different stacking aren't told apart. Wavenumbers are with the slab held still, so by the reduced mass the stretch of a bond to one of its atoms is too low, by up to about half where that atom is much the lighter.", "search": "The learned potential PET-MAD relaxed 112 starts, which were made by docking it at random sites. It then tried 64 changes to the lowest. Another learned potential relaxed 144 more starts. DFT relaxed 4 of the proposed structures.", "known_errors": ["Against 9 binding energies of H, O and small molecules on Ru, Rh and Ir, derived from measurements, the mean absolute error was 0.33 eV (29% of the mean size) in rev-vdW-DF2, 0.49 (43%) in r²SCAN+rVV10, 0.33 (29%) in optB88-vdW and 0.29 (25%) in RPBE. In rev-vdW-DF2, all of them were too strong. RPBE's error is mostly that of NH₃ and two alkanes, which it binds too weakly or not at all. In rev-vdW-DF2, 7 differences between them of over 0.2 eV (0.61 on average) were 25% off, and 100% had the right sign. So rev-vdW-DF2 missed our pass mark (0.2 eV and 25%, with differences under 50% off and 85% right in sign). Trends between faces are barely tested. No measured case had a halogen, a precursor or a large ligand, or was on Mo or a compound.", "A random 75 early fragments were searched again, about three times as hard and from another seed. In rev-vdW-DF2 that found a state over 0.1 eV lower (3% of a mean formation energy) in 6 of them, by at most 0.8 eV. The larger ones among them had had about 50 to 65 starts on PET-MAD, where later ones have 112."], "first_starts_that_became_something_else_on_PET-MAD": {"CO* + O*": 1}, "adsorption_energy_eV": {"reaction": "CO2(g) → CO2*", "rev-vdW-DF2": -2.0, "r²SCAN+rVV10": -2.23, "optB88-vdW": -2.03, "RPBE": -1.29, "range": "0.94 eV, 50% of their mean size (0.23 eV without RPBE)", "signs": "agree"}, "formation_energy_eV": {"reaction": "2 H2O(g) + CH4(g) → CO2* + 4 H2(g)", "rev-vdW-DF2": -0.02, "r²SCAN+rVV10": 0.09, "optB88-vdW": -0.16, "RPBE": 0.73, "range": "0.89 eV, 356% of their mean size (0.25 eV without RPBE)", "signs": "differ"}, "desorption": {"about": "Whole, by detailed balance with an ideal gas, assuming that every collision sticks with no barrier, on 15 sites a nm². It may react sooner. The adsorbate's atoms vibrate harmonically on a rigid slab, with imaginary modes and those under 50 cm⁻¹ raised to that, which understates the entropy of what is loosely bound.", "°C": [200, 300, 400], "rev-vdW-DF2_zero_point_change_on_adsorbing_eV": -0.01, "free_energy_of_adsorption_at_10_Pa_eV": {"rev-vdW-DF2": [-0.85, -0.6, -0.36], "r²SCAN+rVV10": [-1.08, -0.83, -0.59], "optB88-vdW": [-0.87, -0.63, -0.39], "RPBE": [-0.14, 0.11, 0.35]}, "log10_rate_constant_per_s": {"rev-vdW-DF2": [-4.9, -1.3, 1.3], "r²SCAN+rVV10": [-7.4, -3.3, -0.4], "optB88-vdW": [-5.2, -1.5, 1.1], "RPBE": [2.6, 5.0, 6.6], "range": [10.0, 8.3, 7.0], "range_without_RPBE": [2.5, 2.0, 1.7]}}, "in_rev-vdW-DF2": {"bonded": "O to 1 Mo (×2); C to 3 Mo", "bonds_to_the_slab_Å": {"O1–Mo(s)": [2.08], "C2–Mo(s)": [2.16, 2.57, 2.58], "O3–Mo(s)": [2.08]}, "own_bonds_Å": {"O1–C2": 1.3, "C2–O3": 1.3}, "bader_charge_e": -1.17, "bader_charges_e": {"O1": -1.12, "C2": 1.07, "O3": -1.12}, "work_function_eV": {"clean": 4.27, "with_it": 4.7}, "d_band_centre_of_the_bonded_atoms_when_clean_eV": -0.13, "largest_move_of_a_slab_atom_Å": 0.13, "wavenumbers_cm-1": "117 131 200 355 359 479 734 1121 1271", "poses_and_their_eV_above_it_on_the_structures_mesh": [["O to 1 Mo (×2); C to 3 Mo", 0.0], ["O to 2 Mo (×2); C to 3 Mo", 0.4], ["O to 2 Mo; C to 3 Mo; O to 1 Mo", 0.46], ["O to 1 Mo; C to 1 Mo; O to 2 Mo", 0.48]], "structure_Å": "O1 0.00 0.00 1.88; C2 -0.66 0.97 1.31; O3 -1.70 1.49 1.89; Mo(s) 0.64 -0.91 0.13; Mo(s) -0.15 1.54 -0.71; Mo(s) -2.70 1.98 0.13"}, "run_times": ["a search for a fragment's poses with the learned potential PET-MAD (87 atoms): 313 s on 16 vCPUs (AMD EPYC).", "relaxations with a learned potential, and not DFT (87 atoms): 17 s on one shared H100.", "rev-vdW-DF2 relaxation of a slab, 5 runs (84 to 87 atoms): 71 to 198 s each on 16 vCPUs (AMD EPYC, Intel Xeon).", "rev-vdW-DF2 single point on a slab, with a search for lower electronic states, 3 runs (84 to 87 atoms): 55 to 929 s each on 16 vCPUs (AMD EPYC, Intel Xeon).", "r²SCAN+rVV10 single point on a slab, with a search for lower electronic states, 2 runs (84 to 87 atoms): 183 to 221 s each on 16 vCPUs (AMD EPYC).", "optB88-vdW single point on a slab, with a search for lower electronic states, 2 runs (84 to 87 atoms): 81 to 112 s each on 16 vCPUs (AMD EPYC, Intel Xeon).", "RPBE single point on a slab, with a search for lower electronic states, 2 runs (84 to 87 atoms): 145 to 168 s each on 16 vCPUs (Intel Xeon).", "rev-vdW-DF2 force constants of an adsorbate by finite differences in the DFT code (87 atoms): 466 s on 16 vCPUs (Intel Xeon)."]}